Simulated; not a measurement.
{"formula": "Nb4C3As", "space_group": "P6_3/mmc", "property": "Bader charges", "method": {"name": "r²SCAN, with Bader's analysis of the density", "program": "our DFT code", "known_error": "In our tests on over 100 crystals, our DFT code's and VASP's mean charges of an element differed by 0.01 e in the median, and by about 0.3 e at most, in perchlorates, where our DFT code's match a calculation with all the electrons."}, "notes": ["Sites are numbered by element in the order of the structure's list, and are given only where an element's atoms differ by 0.05 e or more.", "A Bader charge is not an oxidation state: in a salt it's usually smaller, and in an alloy it also counts how the atoms share the space.", "Our own script averages the atoms' charges, and gives any maximum of the density on a bond between two like atoms of a non-metal or metalloid to those atoms.", "Electrons between the atoms, as in an electride, count as an atom's unless the density has a maximum there."], "values": {"mean_charges_e": {"Nb": 1.66, "C": -1.85, "As": -1.08}, "charges_of_unlike_sites_e": {"Nb1": 1.48, "Nb2": 1.83, "C1": -1.81, "C2": -1.86}, "mean_basin_volumes_Å3": {"Nb": 11.7, "C": 11.8, "As": 19.6}}, "structure": {"cell": {"a": 3.227, "c": 22.591}, "sites": [["Nb", "4e", 0, 0, 0.1655], ["Nb", "4f", "1/3", "2/3", 0.0589], ["C", "2a", 0, 0, 0], ["C", "4f", "1/3", "2/3", 0.6137], ["As", "2c", "1/3", "2/3", 0.25]], "relaxed_in": "r²SCAN", "starting_structure": "a calculated one from the Open Quantum Materials Database"}, "ground_state": {"method": "r²SCAN", "program": "our DFT code", "energy_above_hull_meV_per_atom": 22, "magnetic_order": "none"}, "run_times": {"this_property": ["Our DFT code, r²SCAN single point with Bader charges (16 atoms, 675 k-points): 40 s on 4 vCPUs (AMD EPYC)."]}}